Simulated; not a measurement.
{"formula": "CoTeO3", "space_group": "Pnma", "property": "a calculation that gave no result", "of": {"calculation": "magnetocrystalline anisotropy", "settings": {"functional": "r2SCAN", "self-consistent": false}}, "method": {"name": "magnetocrystalline anisotropy, for the crystal as relaxed in r²SCAN+U (U = 2.3 eV on Co)", "program": "dft"}, "notes": ["The remaining notes are on the crystal's structure and ground state.", "In our tests on oxides, the gap in r²SCAN with a U missed measured ones by 0.5 eV on average, and was about as often too wide as too narrow.", "r²SCAN+U can choose the wrong magnetic order, or give one to a crystal that really has none."], "structure": {"cell": {"a": 6.026, "b": 7.54, "c": 5.352}, "sites": [["Co", "4a", 0, 0, 0], ["Te", "4c", 0.0099, 0.25, 0.4867], ["O", "4c", 0.4488, 0.25, 0.6635], ["O", "8d", 0.1837, 0.565, 0.6331]], "relaxed_in": "r²SCAN+U (U = 2.3 eV on Co)", "starting_structure": "a calculated one from the Materials Project"}, "ground_state": {"method": "r²SCAN+U", "program": "dft", "energy_above_hull_meV_per_atom": 41, "magnetic_order": "antiferromagnetic"}, "notes_on_the_results": {"notes": ["The anisotropy is not settled, since the spins' response to spin–orbit coupling comes out unstable. An unstable response may be the method's fault, or the calculated collinear order may be no minimum."]}, "run_times": {"this_calculation": ["r²SCAN single point with force-theorem magnetic anisotropy, stopped by an error, 3 runs (20 atoms, 54 k-points, spin-polarised): 48 to 93 s each on 16 vCPUs (AMD EPYC), summing to 3.3 min."]}}